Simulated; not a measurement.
{"film": "amorphous In–Zn oxide (In:Zn = 1:2)", "defect": "an oxygen vacancy", "method": "Plane-wave PAW DFT in VASP 6.6.1, with the potentials In_d, Ga_d_GW, Zn, O and H, at 450 eV, in a periodic amorphous cell of about 72 metal atoms, made self-consistent at the one k-point (¼, ¼, ¼). Each run begins with a rough one in PBEsol, which in a charged cell gives a BRMIX warning, as it starts from neutral atoms. Every run is a single point at a structure that r²SCAN relaxed in our DFT code, in a cell that a learned potential had quenched. A defect's structure is a minimum from a search about one site. It needn't be the lowest there, nor its charge the stable one. The cell has one defect for about 100 O, and a uniform background cancels any charge. Its O are matched to the perfect film's by the least movement, which also names any vacant site, and a distance from the defect is from the nearest of that site and its H. r²SCAN and LAK are meta-GGAs, and HSE06 is a screened hybrid. A quadrupole coupling, as NMR sees it, is C_Q = eQV_zz/h, where V_zz is the largest principal value in size of the electric field gradient at the nucleus, with the atoms at rest and no spin. η is that tensor's asymmetry, from 0 to 1, and near 1 the sign of C_Q means little. Q is 2.85783 for ²H, −25.58 for ¹⁷O, 772 for ¹¹⁵In, 107 for ⁷¹Ga and 122 for ⁶⁷Zn, in mb (Pyykkö, Mol. Phys. 116, 1328, 2018), the last good to 8%. The cores are frozen, so their polarisation is left out. The atoms described are any H, any hydroxyl's O, the nearest metal to any H on metal and, where electrons are trapped, the nearby metal or pair of metals whose spheres gain most s electrons in r²SCAN. Beside an H, those must also match the metals that hold the electrons in our DFT code. If that leaves no O or no metal, the most changed one is added, which is that within 4 Å whose 1s level the defect moves most, up or down. In, Ga and Zn count as bonded to O within 2.65, 2.35 and 2.5 Å, and to H within 2.45, 2.2 and 2.25, and H to O within 1.3.", "film's_making": "The film is modelled by 7 cubic, periodic and stoichiometric cells of 156 atoms, with no surface and no hydrogen of their own. A learned potential cooled each from a melt, at 10 K/ps from 1,900 to 700 K, at no pressure. 1 more of this film's cells was dropped for beginning to crystallise. r²SCAN relaxed the cells to zero pressure, though a cube keeps a shear stress of about 1 GPa, and aged them: it put a vacancy (neutral, and +2) or a proton at each O, or a hydride beside each metal atom, relaxed, undid that and relaxed again, and kept any form that was over 0.04 eV lower with no O–O or metal–metal bond. A wider search can still find lower ones. A sputtered or ALD film isn't made so, and its structure may differ.", "known_errors": "Against PySCF's r²SCAN with all electrons in 11 small molecules, the gradients at In, Ga and Zn were on average 10 to 12% too small with the usual potentials, and 2 to 4% with semicore ones, which free the next s and p shells. With either they were about 4% too small at O, and 3% too large at H. In four cells of amorphous InGaZnO₄, semicore potentials raised In's by 10%, Ga's by 9% and Zn's by 4%. No value here is corrected for that. In five defects' cells with the usual potentials, a cutoff of 600 eV or four k-points moved an element's in r²SCAN by under 1% on average. No larger cell was tried, and no second code has repeated a film.", "lab_check": "Against seven measured couplings of Zn, Ga and O in crystalline oxides and hydroxides, r²SCAN's median miss was 20%, which misses our bar of 15%, LAK's 20% and HSE06's 18%. r²SCAN's were 20 to 26% too small at three Ga, 43% at the one Zn, and up to 17% too large at three O. With semicore potentials, which we tried afterwards, its median miss was 18%. We found none at In or H, or in a film.", "series": "Quadrupole couplings: oxygen vacancies in amorphous In–Zn oxide (In:Zn = 1:2)", "cell": {"name": "cell 3, site 80", "atoms_with_no_defect": "In24 Zn48 O84", "side_Å": 12.44, "film's_density_g/cm³": 6.17}, "charge": "0", "metals_about_the_vacant_site_in_the_perfect_film": "Zn4", "atoms_within_4_Å_of_the_defect_or_described_below,_by_their_numbers_in_this_cell,_xyz_in_Å": "the vacant site: 0.00 0.00 0.00; Zn 32: 1.08 -0.42 0.85; Zn 71: -1.07 1.12 0.50; Zn 56: -0.79 -0.94 -1.18; Zn 41: 1.10 1.55 -1.35; O 143: 2.50 0.17 -0.62; O 114: 0.15 0.17 -2.66; O 87: -1.02 2.26 -1.25; O 97: -2.52 -1.55 -0.38; O 86: 1.59 0.75 2.44; O 154: 1.44 -2.23 1.60; Zn 62: 1.95 -0.78 -2.31; O 104: -0.80 2.65 1.72; O 120: 1.46 2.99 -0.01; Zn 50: 1.15 2.63 1.87; O 113: -3.01 1.43 0.87; O 100: -0.88 -2.38 -2.62; O 117: 2.01 -2.61 -1.62; Zn 26: -3.80 0.07 -0.28; Zn 64: -2.76 -2.33 1.42; Zn 45: -1.01 1.83 -3.27; Zn 70: 1.72 -3.51 0.15", "about_this_form": ["In r²SCAN this form's highest filled level lies 0.3 to 0.7 eV under the conduction edge. "], "nuclei": [{"nucleus": "¹⁷O of atom 114", "is": "the most changed O within 4 Å", "neighbours_(and_how_many_O_each_metal_has)": "Zn at 2.07 Å (3 O), Zn at 2.07 Å (4 O), Zn at 2.11 Å (5 O), Zn at 2.13 Å (5 O), Zn at 2.32 Å (5 O)", "from_the_defect_Å": 2.67, "in_the_perfect_film": "Zn at 2.05 Å (5 O), Zn at 2.08 Å (4 O), Zn at 2.09 Å (4 O), Zn at 2.11 Å (5 O), Zn at 2.36 Å (6 O)", "moved_from_there_Å": 0.22, "in_the_perfect_film_in_r²SCAN": {"C_Q_MHz": -2.75, "η": 0.89}, "C_Q_MHz": {"r²SCAN": -2.19, "LAK": -2.15, "HSE06": -2.31}, "η": {"r²SCAN": 0.73, "LAK": 0.71, "HSE06": 0.77}}, {"nucleus": "⁶⁷Zn of atom 32", "is": "a metal with a share of the trapped electrons", "neighbours": "O at 1.99, 2.03 and 2.13 Å; nearest metal Zn at 2.67 Å", "from_the_defect_Å": 1.44, "in_the_perfect_film": "O at 1.93, 1.94, 2.01 and 2.06 Å; nearest metal Zn at 2.97 Å", "moved_from_there_Å": 0.53, "s_electrons_gained_in_r²SCAN": 0.05, "in_the_perfect_film_in_r²SCAN": {"C_Q_MHz": -14.5, "η": 0.69}, "C_Q_MHz": {"r²SCAN": 10.5, "LAK": 10.9, "HSE06": 11.2}, "η": {"r²SCAN": 0.87, "LAK": 0.91, "HSE06": 0.92}}], "other_atoms_within_4_Å": {"columns": "the atom (and its neighbours), its distance from the defect in Å, C_Q in MHz in the perfect film in r²SCAN, the same here in r²SCAN, LAK and HSE06, and η here in r²SCAN", "rows": ["Zn 71 (3 O, was 4 O) 1.63 -26.3 -14.2 -15.3 -15.7 0.56", "Zn 56 (3 O, was 4 O) 1.70 43.5 35.8 36.8 36.7 0.23", "Zn 41 (5 O, was 6 O) 2.33 10.2 -15.3 -15.5 -15.6 0.93", "O 143 (InZn3) 2.58 -3.17 -3.98 -3.74 -4.17 0.65", "O 87 (Zn5) 2.78 2.53 -1.53 -1.48 -1.61 0.60", "O 97 (InZn3) 2.99 2.53 2.02 2.00 2.07 0.27", "O 86 (InZn3) 3.00 -2.84 -2.96 -2.89 -3.12 0.47", "O 154 (Zn4) 3.10 -2.60 -1.57 -1.46 -1.65 0.27", "Zn 62 (4 O) 3.12 -12.7 -13.4 -13.6 -13.7 0.99", "O 104 (InZn3) 3.26 3.51 3.18 3.06 3.28 0.45", "O 120 (InZn3) 3.33 -1.58 -1.44 -1.34 -1.61 0.50", "Zn 50 (4 O) 3.42 -6.0 -6.1 -6.3 -6.3 0.73", "O 113 (In2Zn2) 3.44 1.34 1.70 1.58 1.85 0.67", "O 100 (InZn3) 3.64 -2.19 -1.67 -1.45 -1.88 0.32", "O 117 (Zn4) 3.66 2.59 2.85 2.74 2.91 0.62", "Zn 26 (4 O) 3.81 11.7 12.5 12.8 12.8 0.82", "Zn 64 (4 O) 3.88 34.6 33.8 34.5 34.2 0.25", "Zn 45 (5 O) 3.88 -12.1 -10.6 -10.8 -11.0 0.83", "Zn 70 (4 O) 3.91 16.3 16.4 17.0 16.8 0.69"]}, "run_times": ["r²SCAN ground state, with core levels and field gradients, in VASP, 2 runs (155 to 156 atoms): 456 to 632 s each on 16 vCPUs (AMD EPYC, Intel Xeon).", "LAK ground state, with core levels and field gradients, in VASP (155 atoms): 849 s on 16 vCPUs (AMD EPYC).", "HSE06 ground state, with core levels and field gradients, in VASP (155 atoms): 1,886 s on 16 vCPUs (AMD EPYC)."]}